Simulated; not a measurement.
{"series": "Pt on As's site in different crystals", "what_changes": "the host, in order of its band gap", "about": "These values are gathered from the members' own records, and the series may have further members that aren't given here. A pair of members is compared in the methods that have both. The methods disagree on it if two put it in opposite orders, each by more than any stated margin, and it's otherwise too close to tell if one is within that margin. Signs are counted likewise. A percentage is null where the mean size is within the margin. Agreement between methods doesn't show that they're right.", "quantities": [{"quantity": "formation energy from the elements at 0 K, with the Fermi level in mid-gap, in eV", "methods_and_checks": ["The guest comes from its element at 0 K, and any atom that it replaces returns to its own, so no compound limits their chemical potentials. The Fermi level is in the middle of HSE06's gap, and each method has its own lowest charge there. The elements have r²SCAN's structures and magnetic orders in each method, but for weak moments and moves worth under 0.05 eV, and any change that r²SCAN found in a larger supercell is added in each. Unless it's noted otherwise, the r²SCAN and rev-vdW-DF2 values are VASP's, shifted by our DFT code's difference from it on single points in r²SCAN. The HSE06 value comes from the same code and supercells as its levels, with no dispersion forces. The rev-vdW-DF2 value comes from single points in VASP on r²SCAN's structures and spins, at each charge within 0.5 eV of the lowest in r²SCAN. HSE06's and rev-vdW-DF2's formation energies haven't been checked against measurements."], "members": [{"member": "As2Te3 (C2/m)", "r²SCAN+rVV10": -0.86, "rev-vdW-DF2": -0.66}, {"member": "As2Se3 (P2_1/c)", "note": "HSE06's value rests on elemental Pt, and a hybrid is poorly suited to a metal with partly filled d bands.", "r²SCAN+rVV10": 1.01, "HSE06": 0.74, "rev-vdW-DF2": 1.01}], "agreement": {"margin": 0.1, "all methods": {"on_each_member's_sign": {"agree": 2, "disagree": 0}, "on_each_pair's_order": {"agree": 1, "disagree": 0}}, "rev-vdW-DF2 against r²SCAN+rVV10": {"on_each_member's_sign": {"agree": 2, "disagree": 0}, "on_each_pair's_order": {"agree": 1, "disagree": 0}, "mean_difference": 0.1, "mean_absolute_difference_as_percent_of_the_mean_size": 10.7, "mean_absolute_difference_in_changes_between_members_as_percent_of_their_mean_size": 10.7}}}]}